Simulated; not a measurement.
{"formula": "ZnSnSbP", "space_group": "I2_12_12_1", "property": "Pockels effect", "method": {"name": "r²SCAN perturbation theory for χ⁽²⁾, the Raman tensors and the Born charges, and r²SCAN+rVV10 finite displacements for the vibrations at Γ, in a clamped cell at 0 K and at low optical frequency", "program": "The DFT code, with our own scripts for combining those by Veithen, Gonze and Ghosez's formula", "known_error": "The error of these figures isn't known, since our tests against measurement counted no such run."}, "notes": ["If spin–orbit coupling, which this response leaves out, makes the real gap narrower than r²SCAN's is without it, the electrons' response is probably larger, and if it closes or inverts the gap these values don't hold.", "The remaining notes are on the crystal's structure and ground state.", "The ground state's two gaps alone don't show whether spin–orbit coupling has inverted the bands.", "With spin–orbit coupling a gap in r²SCAN+rVV10 is usually too narrow, unless the bands are inverted, so it needn't be nearer the real one than the gap without."], "caution": "Some of these results are doubtful; see the notes after them.", "structure": {"cell": {"a": 5.919, "b": 5.958, "c": 12.005}, "sites": [["Zn", "4c", 0, 0.25, 0.1041], ["Sn", "4c", 0, 0.25, 0.6178], ["Sb", "4a", 0.2104, 0, 0.25], ["P", "4b", 0.25, 0.487, 0]], "relaxed_in": "r²SCAN+rVV10", "starting_structure": "a calculated one from the Open Quantum Materials Database"}, "values": {"largest_r_pm_per_V": null, "largest_n3r_pm_per_V": null, "largest_n3r_over_the_permittivity_along_the_field_pm_per_V": null}, "ground_state": {"method": "r²SCAN+rVV10", "program": "dft", "energy_above_hull_meV_per_atom": 56, "magnetic_order": "none"}, "notes_on_the_results": {"notes": ["This run failed a check, so its figures are only in these notes, as calculated, and aren't given as values. In r²SCAN+rVV10 the gap is only 0.16 eV, under our limit of 0.3 eV, below which a response of third order may be far off. In r²SCAN+rVV10 the least direct gap is only 0.16 eV, under our limit of 0.7 eV, below which a response of third order depends strongly on the gap, and may not be converged. In r²SCAN+rVV10 the least direct gap is only 0.16 eV, under our limit of 0.3 eV, below which the response to a field may not be converged.", "The electrons' response keeps r²SCAN's own gap, which is about 0.2 eV on its k-mesh, though a mesh can miss the band edges. The cell is clamped, as above its acoustic resonances, so the part that a piezoelectric strain adds is left out.", "r in pm/V, with its electrons' and its ions' parts in brackets, and x, y and z along a, b and c: r₅₂ = +4.68 (+5.77, −1.09), r₄₁ = +4.32 (+5.59, −1.26), r₆₃ = +2.93 (+5.44, −2.51), and symmetry gives the rest.", "The largest coefficient for any polarisation of the light and direction of the field is 4.79 pm/V, for light polarised at θ = 48° from z and φ = 36° from x, and a field at θ = 71° from z and φ = 56° from x. The clamped permittivity along that field is 17.3.", "Of that coefficient, taken as positive, the electrons give +6.29 pm/V and the ions −1.51. The ions' largest parts come from the vibrations at 298 cm⁻¹ (−0.56 pm/V, with its kinetic energy 79% on P and 12% on Sn) and 295 cm⁻¹ (−0.41 pm/V, with 80% on P and 12% on Sn).", "The electrons' refractive index n at low frequency is 3.871 for light polarised along a, 3.932 along b and 3.821 along c. A field E changes the refractive index n by −n³rE/2.", "The product n³r reaches 276 pm/V, for about the same light and field as r.", "The ratio of n³r to the clamped permittivity along the field reaches 16.0 pm/V, for about the same light and field as r.", "The remaining notes are on the crystal's structure and ground state.", "In r²SCAN+rVV10, a gap as narrow as this crystal's is often half the real one, or less."]}, "run_times": {"this_property": ["r²SCAN DFPT Raman tensors and χ⁽²⁾ with their ground state (8 atoms, 4×4×4 k-mesh, 8×8×8 k-mesh for the density and further k-points of its own for the field's response): 28 min on 16 vCPUs (AMD EPYC).", "r²SCAN+rVV10 finite-difference Γ-point phonons with their ground state (8 atoms, 200 k-points): 82 s on 16 vCPUs (AMD EPYC).", "r²SCAN DFPT permittivity and Born charges with their ground state (8 atoms, 200 k-points, 1,600-point k-mesh for the density and further k-points of its own for the field's response): 2.2 min on 16 vCPUs (AMD EPYC).", "Together these used 8.3 vCPU-hours."]}}